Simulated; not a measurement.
{"defect": "a vacancy of O", "place": "4.4 Å from the electrode's outer plane at interface 1, in the orthorhombic Hf₀.₅Zr₀.₅O₂", "stack": "orthorhombic Hf₀.₅Zr₀.₅O₂ between TiN(111) electrodes", "series": ["A vacancy of O (3-fold in the interior), in a stack of orthorhombic Hf₀.₅Zr₀.₅O₂ between TiN(111) electrodes, by its depth"], "model": "The clean cell has 356 atoms and an area of 160 Å², with sides of 15.2 and 10.5 Å. It repeats the electrode and the oxide with no vacuum, so it's a shorted capacitor with two interfaces, whose outer planes of metal are 17.9 Å apart. The electrode is 7 atomic planes of rock-salt TiN(111), ending in Ti. It's strained by +1.6% and +1.3% in the plane, to fit the oxide, which has r²SCAN's lattice. The oxide has its exact formula, with no further oxygen for the electrode. Its interior is polarised across the layers, from interface 2 towards interface 1, and its planes of Hf and Zr alternate. From interface 1 to 2, its planes of 12 cations have 12, 24, 24, 24, 24, 24 and 12 O atoms before, between and after them. The learned potential PET-MAD annealed its faces from 2200 K, with springs that kept the electrode whole and the layers from mixing. r²SCAN took the lowest of 3 such stacks, tried 28 local disturbances on it (none of the last round lowered it by over 0.06 eV), and relaxed its atoms and period. It is one model, and a real interface has many structures.", "method": "Plane-wave PAW DFT, with waves that fade out about a cutoff of 510 eV and end at 561, a shifted 2×2×1 k-mesh and 0.2 eV of Gaussian smearing, extrapolated to none. The meta-GGA r²SCAN and the screened hybrid HSE06 each relaxed all the atoms, and the meta-GGA LAK is a single point on r²SCAN's structures. Each functional's last run had a search for lower electronic states, and a free spin unless a note says otherwise. A hybrid gives the oxide the widest gap of these, and is the least suited to the metal. The learned potential PET-MAD relaxed 8 starts at this site. r²SCAN relaxed 1 of the resulting forms and the unrelaxed site, and then the lowest with its ions moved as for a higher and a lower charge. HSE06 began from r²SCAN's lowest, from any near rival of another charge, from the unrelaxed site, and with those moves if a level lay near the Fermi level. Before r²SCAN's lowest form was chosen, another learned potential relaxed 64 distortions of the best so far, and r²SCAN relaxed 2 of the new forms that it gave. The lattice is the clean stack's. Every formation energy includes r²SCAN's step to a 4×4×1 mesh, which is +0.01 eV. The oxide's band edges are its bulk's in the same functional, lined up by the potential at its inner atoms. The cell is neutral, so any charge on the defect comes from the electrodes, whose Fermi level sets it. Every value is for this cell's 6.3 × 10¹³ defects per cm², with no correction to a lone defect. Inside the oxide that density favours smaller charges, lowers a positive defect's levels and raises a negative one's. No value has vibrations or temperature.", "known_errors": "Against 10 measured barriers for electrons, in stacks with stoichiometric interfaces, HSE06 was 1.34 eV off on average (42% of their size), mostly too low. That failed our check, as it did no better between like cases than predicting no change. Against 8 measured barriers for electrons, in stacks with oxidised interfaces, HSE06 was 0.80 eV off on average (25% of their size), mostly too low. That failed our check, as it did no better between like cases than predicting no change. A defect's shift of the barrier had the measured sign in 9 of 9 cases in HSE06, as a median over sites, though 7 of those medians were under 0.1 eV. No formation energy or size of a shift was checked. Where this model's barriers differ from a real gate's, a defect inside the oxide can take another charge there, and its energy differs by about its charge times that. In r²SCAN, doubling the cell's area (at one k-point) lowered the formation energies of charged defects inside the oxide by 0.07 to 0.21 eV in HfO₂ (four cases, averaging 3.5% of their mean size) and by 0.4 to 0.5 eV in SiO₂ (three, 23%). It moved two in amorphous Al₂O₃ by −0.1 and +0.7 eV, the second of which had rebuilt the small cell's glass, and two at an interface by up to 0.06 eV. A harder search, from other random starts, agreed within 0.02 eV in 22 of 23 sampled cases, and lowered one O vacancy in a glass by 1.4 eV (23%). Both used only PET-MAD. Further starts from another learned potential lowered 5 of 50 cases by over 0.1 eV, by a median of 0.4 eV (19%) and up to 4.8, and the method says whether this case had those. No search annealed, so a lower form can still be missed, above all in a glass.", "notes": ["The functionals give it different charges, as the electrode's gain shows, and so different shifts.", "The barrier's shift is this form's, and not the defect's in general. In r²SCAN another form is 0.04 eV higher, and at this cell's density shifts it by +0.01 eV instead of +0.14.", "In LAK and r²SCAN the oxide's inner atoms hold a little charge at the Fermi level, in the tails of the electrode's states or in states of their own.", "With a free spin HSE06 makes a false magnet of this electrode (0.10 μB on its average atom), which its values here include.", "In HSE06, LAK and r²SCAN the spins of far atoms differ from the clean stack's, which adds noise to that energy.", "In HSE06 and r²SCAN the program warned that some Bader basins are unstable, as they can be in a metal, so those atoms' charges are less sure."], "conventions": "A formation energy exchanges atoms with O₂ molecules. Edges and peaks count from the Fermi level, and the near atoms' places from the defect, with z rising through the oxide from interface 1 to 2. The barrier runs from the Fermi level to the oxide's conduction edge, and HSE06's is for its own relaxed stack. The bands' shift fades towards a far electrode because the two are shorted. The barrier's shift follows that of the bands back to the nearer interface, and a positive one raises the electrode's effective work function. A peak is one in the density of Kohn–Sham states on the oxide's atoms near the defect, between −5 and +2.8 eV, and isn't a charge transition level. An orbital of both spins that lay wholly on those atoms would count as two states. The energy of moving this site's O atom elsewhere is the vacancy's formation energy plus that of the O in its new place, in a separate cell with r²SCAN's structure, so the two don't interact. A negative scavenging energy means that the electrode's interior would take it. An O that is added at the interface often takes another's site and pushes that one along it or into the oxide, so its energy depends on this model's structure.", "the_site_in_the_clean_stack_in_r²SCAN": [{"atom": "O186", "bonds_angstrom": ["Hf 2.04", "Hf 2.05", "Zr 2.14"], "bader_charge": -1.34}], "formation_energy_eV": {"HSE06": 5.89, "LAK": 6.01, "r²SCAN": 6.08}, "scavenging_energies_eV": {"between the electrode's inner atoms": {"HSE06": 7.17, "LAK": 7.52, "r²SCAN": 7.23}, "in a vacancy of N that the electrode already has": {"HSE06": 1.51, "LAK": 1.25, "r²SCAN": 1.22}}, "moving_its_O_to_the_nearer_interface_eV": {"HSE06": 0.42, "LAK": 0.18, "r²SCAN": 0.24}, "electron_barrier_of_the_clean_interface_eV": {"HSE06": 0.78, "LAK": 0.5, "r²SCAN": 0.49}, "shift_of_that_barrier_eV": {"HSE06": 0.14, "LAK": 0.04, "r²SCAN": 0.14}, "agreement_of_the_functionals": {"formation_energy": "the same sign in all, with a spread of 0.19 eV, or 3% of its mean size", "shift_of_the_barrier": "the same sign in all, with a spread of 0.10 eV, or 94% of its mean size"}, "relaxed_structure": {"HSE06": {"bonds_angstrom": {"Hf199": {"O222": 2.08, "O201": 2.13, "O165": 2.17, "O185": 2.23, "O168": 2.27, "O203": 2.81, "Hf198": 3.13}, "Hf198": {"O221": 2.11, "O171": 2.16, "O187": 2.26, "O212": 2.28, "O208": 2.29, "O176": 2.77, "Hf199": 3.13}, "Zr162": {"O171": 2.07, "O185": 2.14, "O175": 2.21, "O149": 2.34, "Ti137": 3.72}}, "distances_across_the_vacancy_angstrom": {"Hf198–Zr162": {"now": 3.25, "clean": 3.49}, "Hf199–Zr162": {"now": 3.19, "clean": 3.49}, "Hf199–Hf198": {"now": 3.13, "clean": 3.75}}, "new_bonds_between_host_atoms_angstrom": {"O151–Zr164": 2.38, "Zr154–O177": 2.32, "Zr161–O188": 2.43}, "largest_move_of_a_host_atom_angstrom": {"within 5 Å": 0.61, "beyond": 0.55}, "near_atoms_angstrom": {"Hf199": [1.33, -0.61, 0.68], "Zr162": [-0.88, -0.61, -1.63], "Hf198": [-0.83, 1.66, 0.69], "O185": [0.23, -2.1, -0.56], "O171": [-2.17, 0.7, -0.68], "O165": [2.67, 0.39, -0.69], "Zr163": [1.46, 1.8, -1.56], "O222": [0.63, -1.44, 2.45], "O221": [-0.19, 1.32, 2.68], "O149": [0.54, 0.61, -3.03], "O175": [-2.32, -2.02, -0.73], "O208": [-2.51, 0.64, 1.86], "O187": [0.21, 3.2, -0.6], "Zr234": [-1.08, -0.5, 3.08], "O201": [2.64, 0.43, 1.98], "O168": [2.66, -2.15, -0.31], "Hf195": [-3.32, -0.78, 0.6], "O176": [-2.37, 3.36, -0.86], "O212": [-2.08, 3.23, 1.77], "O203": [3.09, -2.24, 2.14], "Ti137": [-2.35, -2.62, -4.4]}}, "r²SCAN": {"bonds_angstrom": {"Hf199": {"O222": 2.07, "O201": 2.12, "O165": 2.16, "O185": 2.22, "O168": 2.25, "O203": 2.79, "Hf198": 3.16}, "Hf198": {"O221": 2.11, "O171": 2.15, "O187": 2.24, "O212": 2.27, "O208": 2.28, "O176": 2.7, "Hf199": 3.16}, "Zr162": {"O171": 2.08, "O185": 2.15, "O175": 2.22, "O149": 2.35, "Ti137": 3.72}}, "distances_across_the_vacancy_angstrom": {"Hf198–Zr162": {"now": 3.26, "clean": 3.47}, "Hf199–Zr162": {"now": 3.19, "clean": 3.48}, "Hf199–Hf198": {"now": 3.16, "clean": 3.78}}, "new_bonds_between_host_atoms_angstrom": {"Zr154–O177": 2.31, "Zr161–O188": 2.39}, "largest_move_of_a_host_atom_angstrom": {"within 5 Å": 0.61, "beyond": 0.6}}, "r²SCAN's other form, which is the lowest in LAK": {"bonds_angstrom": {"Hf199": {"O165": 2.06, "O222": 2.08, "O168": 2.08, "O201": 2.13, "O185": 2.22, "O203": 2.26}, "Hf198": {"O187": 2.05, "O221": 2.08, "O171": 2.11, "O212": 2.18, "O208": 2.19, "O176": 2.26}, "Zr162": {"O171": 2.1, "O175": 2.14, "O185": 2.25, "O149": 2.56, "Ti137": 3.55, "Ti121": 3.58}}, "distances_across_the_vacancy_angstrom": {"Hf198–Zr162": {"now": 3.42, "clean": 3.47}, "Hf199–Zr162": {"now": 3.39, "clean": 3.48}, "Hf199–Hf198": {"now": 3.7, "clean": 3.78}}, "largest_move_of_a_host_atom_angstrom": {"within 5 Å": 0.14, "beyond": 0.08}}}, "other_minima_without_the_electronic_search": {"HSE06": [{"eV_higher": 0.04, "spin_in_the_oxide_muB": 0.2}], "r²SCAN": [{"eV_higher": 0.03}, {"eV_higher": 0.81, "spin_in_the_oxide_muB": 0.5}]}, "electrons": {"HSE06": {"oxide_edges_nearest_the_defect_in_the_clean_stack_eV": {"valence": -4.78, "conduction": 0.79}, "those_edges_as_the_layer_of_defects_shifts_them_eV": {"valence": -4.91, "conduction": 0.65}, "peaks_that_it_adds_in_that_gap": [{"eV": -2.71, "state": "filled", "states_on_the_near_atoms": 1.2, "mostly_on": ["Zr162", "Hf199", "Hf198"]}, {"eV": -1.05, "state": "filled", "states_on_the_near_atoms": 1.6, "mostly_on": ["Hf198", "Hf199"]}], "bader_electrons_gained_by_the_electrode": 0.36, "bader_charges": {"Hf199": 1.92, "Hf198": 1.65, "Zr162": 1.57}, "their_changes_from_the_clean_stack": {"Hf199": -0.83, "Hf198": -1.12, "Zr162": -0.17}, "spin_on_the_near_atoms_muB": 0.06, "shift_of_the_oxide's_bands_eV_by_distance_from_that_interface": {"4 Å": -0.09, "7 Å": 0.07, "10 Å": 0.08, "12 Å": 0.06, "15 Å": 0.05}}, "LAK": {"oxide_edges_nearest_the_defect_in_the_clean_stack_eV": {"valence": -4.07, "conduction": 0.5}, "those_edges_as_the_layer_of_defects_shifts_them_eV": {"valence": -4.09, "conduction": 0.49}, "peaks_that_it_adds_in_that_gap": [{"eV": -1.92, "state": "filled", "states_on_the_near_atoms": 0.5, "mostly_on": ["Zr162", "Hf199", "Hf198"]}, {"eV": -1.12, "state": "filled", "states_on_the_near_atoms": 1.1, "mostly_on": ["Zr162", "Hf199", "Hf198"]}], "bader_electrons_gained_by_the_electrode": 0.02, "bader_charges": {"Hf199": 2.31, "Hf198": 2.38, "Zr162": 1.35}, "their_changes_from_the_clean_stack": {"Hf199": -0.45, "Hf198": -0.39, "Zr162": -0.32}, "spin_on_the_near_atoms_muB": 0.23, "shift_of_the_oxide's_bands_eV_by_distance_from_that_interface": {"4 Å": -0.01, "7 Å": 0.02, "10 Å": 0.02, "12 Å": 0.01, "15 Å": 0.01}}, "r²SCAN": {"oxide_edges_nearest_the_defect_in_the_clean_stack_eV": {"valence": -3.96, "conduction": 0.5}, "those_edges_as_the_layer_of_defects_shifts_them_eV": {"valence": -4.04, "conduction": 0.41}, "peaks_that_it_adds_in_that_gap": [{"eV": -2.25, "state": "filled", "states_on_the_near_atoms": 1.2, "mostly_on": ["Zr162", "Hf199", "Hf198"]}, {"eV": -0.76, "state": "filled", "states_on_the_near_atoms": 1.6, "mostly_on": ["Hf198", "Hf199"]}], "bader_electrons_gained_by_the_electrode": 0.2, "bader_charges": {"Hf199": 1.86, "Hf198": 1.67, "Zr162": 1.53}, "their_changes_from_the_clean_stack": {"Hf199": -0.84, "Hf198": -1.05, "Zr162": -0.17}, "spin_on_the_near_atoms_muB": 0.01, "shift_of_the_oxide's_bands_eV_by_distance_from_that_interface": {"4 Å": -0.07, "7 Å": 0.06, "10 Å": 0.07, "12 Å": 0.06, "15 Å": 0.04}}}, "run_times": ["search of the defect's forms with the learned potential PET-MAD, 5 runs (355 to 357 atoms): 161 to 655 s each on 16 vCPUs (AMD EPYC, Intel Xeon).", "relaxation with r²SCAN (356 atoms): 15 s on one H200.", "single point with r²SCAN, 7 runs (355 to 357 atoms): 2,405 to 6,429 s each on 32 vCPUs (AMD EPYC, Intel Xeon).", "relaxation with r²SCAN, 25 runs (355 to 357 atoms): 1,399 to 5,682 s each on 32 vCPUs (AMD EPYC, Intel Xeon).", "relaxations with a learned potential, and not DFT, 5 runs (355 to 357 atoms): 7 to 20 s each on one shared H100.", "single point with r²SCAN, 6 runs (355 to 357 atoms): 122 to 243 s each on one H200.", "single point with HSE06, 9 runs (355 to 357 atoms): 126 to 2,699 s each on one H200.", "relaxation with HSE06, 6 runs (355 to 356 atoms): 237 to 549 s each on one H200.", "single point with LAK, 7 runs (355 to 357 atoms): 4,513 to 19,315 s each on 32 vCPUs (AMD EPYC, Intel Xeon).", "survey of an interstitial's places with the learned potential PET-MAD, 2 runs (357 atoms): 151 to 595 s each on 16 vCPUs (AMD EPYC, Intel Xeon).", "single point with PBEsol, 5 runs (355 to 357 atoms): 561 to 2,177 s each on 32 vCPUs (AMD EPYC, Intel Xeon)."]}